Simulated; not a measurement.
{"formula": "La3Pd5Si", "space_group": "Imma", "property": "Bader charges", "method": {"name": "r²SCAN, with Bader's analysis of the density", "program": "our DFT code", "known_error": "In our tests on over 100 crystals, our DFT code's and VASP's mean charges of an element differed by 0.01 e in the median, and by about 0.3 e at most, in perchlorates, where our DFT code's match a calculation with all the electrons."}, "notes": ["Sites are numbered by element in the order of the structure's list, and are given only where an element's atoms differ by 0.05 e or more.", "A Bader charge is not an oxidation state: in a salt it's usually smaller, and in an alloy it also counts how the atoms share the space.", "Our own script averages the atoms' charges, and gives any maximum of the density on a bond between two like atoms of a non-metal or metalloid to those atoms.", "Electrons between the atoms, as in an electride, count as an atom's unless the density has a maximum there."], "values": {"mean_charges_e": {"La": 1.48, "Pd": -0.93, "Si": 0.21}, "charges_of_unlike_sites_e": {"Pd1": -0.84, "Pd2": -0.95}, "mean_basin_volumes_Å3": {"La": 21.4, "Pd": 22.3, "Si": 13.9}}, "structure": {"cell": {"a": 7.476, "b": 13.204, "c": 7.683}, "sites": [["La", "4e", 0, 0.25, 0.6321], ["La", "8h", 0, 0.0489, 0.2693], ["Pd", "4c", 0.25, 0.25, 0.25], ["Pd", "16j", 0.1975, 0.1082, 0.9373], ["Si", "4e", 0, 0.25, 0.0378]], "relaxed_in": "r²SCAN", "starting_structure": "a calculated one from the Materials Project"}, "ground_state": {"method": "r²SCAN", "program": "our DFT code", "energy_above_hull_meV_per_atom": 0, "magnetic_order": "none"}, "run_times": {"this_property": ["Our DFT code, r²SCAN single point with Bader charges (18 atoms, 245 k-points): 19 s on 16 vCPUs (AMD EPYC)."]}}